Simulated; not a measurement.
{"title": "Electromigration barriers: the Y adatom on Al3Y(10-10)", "crystal": {"formula": "Al3Y", "structure": "D019", "space group": "P6_3/mmc (194)", "r²SCAN conventional cell's edges in Å, and its angles": [6.299, 6.299, 4.569, 90.0, 90.0, 120.0]}, "face": "An ideal cut, bare and relaxed, with no search for a reconstruction or segregation. It has Al and Y outermost. Of this plane's 6 ideal cuts it's the lowest in r²SCAN, at the exact composition. Of the 5 densest lattice planes that were compared, this has the lowest r²SCAN surface energy, as the mean of a cut's two sides. Those cuts are all between whole layers. A face with only part of its top layer wasn't among them, and can be lower.", "method": "Plane-wave PAW DFT, in a periodic slab of 64 atoms, 8.9 Å thick, with its lowest layers held, about 15 Å of vacuum and a dipole correction, at the perfect crystal's lattice at 0 K, with no spin–orbit coupling or zero-point energy. The learned potential PET-MAD proposed the starting structures, and gives none of the values. Structures and vibrations are r²SCAN's, without spin, with 0.25 eV of Gaussian smearing and k-points about 0.25 Å⁻¹ apart. Energies are single points on an interpolated mesh that is twice as fine, extrapolated from 0.15 eV of smearing to none, each with a search for lower electronic and magnetic states at 0.28 Å⁻¹. PBEsol and RPBE take those structures, scaled to their own volumes of the crystal. The smooth cutoff's middle is 360 eV in r²SCAN and 360 eV in the others.", "lab_check": "This method missed its lab check. The main method differed from 11 measured barriers of a metal's own adatom, on faces of Al, Cu, Ir, Rh and W, by 22% on average (9 too high), and gave no value for 1 more. Our limit for passing is 20%. Vacancies, formation energies and compounds' faces are unchecked.", "our_tests": "In r²SCAN, on pure metals, larger slabs moved 47 defects' easiest barriers on average by 5% of their mean size (0.29 eV at most, and 8 by over 10%), their formation energies by 10% (0.22 eV, and 22), and 39 activation energies by 4% (0.28 eV, and 7). Denser k-points moved barriers and activation energies by under 1% on average, and δD's prefactor by up to twofold. Compounds' faces weren't tested so. A search can miss a lower form or route. ", "about": "As this defect travels it carries 1 Y atom with it. A migration barrier is the highest saddle of the lowest route found on which the defect advances without end, over the lowest form that has the same atoms, which needn't lie on that route. How much it carries depends on its number too, so the activation energy adds its formation energy, with atoms taken from or given to the bulk. That is an effective energy at 300 °C, with the chemical potentials that the bulk's single defects set at the exact composition. δD is its number per area in equilibrium, with its vibrations' entropy, times its diffusion coefficient and an atom's volume, on a terrace with no steps or thermal expansion. Neither δD nor the activation energy is given where it forms for under 0.15 eV in this slab, since a face with so cheap a defect wouldn't stay as it was cut. Rates are from classical harmonic transition-state theory, with the forms in equilibrium with each other, and are poor for barriers under about 0.15 eV. All methods use r²SCAN's vibrations of all the free atoms, in which any mode under 0.7 THz counts as that, but for a saddle's unstable one. Diffusion is that of a walk on the listed hops. A hop with no prefactor of its own takes that of r²SCAN's limiting one, and a form with no vibrations of its own takes the entropy of r²SCAN's lowest. The walk's count of parallel paths can be threefold off. The temperatures stand for a working chip, an accelerated test and the hottest step in making its wiring, at zero pressure. The current's force isn't calculated here. Lengths are in Å, volumes in Å³, charges in e and moments in μB. Directions have three indices. Bader charges are rough, and are left out where the program found their basins unstable.", "search": {"about": "The potential tried the extra atom's hops, alone and in exchange with a neighbour. The defect could have at most two further misplaced atoms or empty sites, within about 5 Å, and no deeper than 1.6 Å. That width left out its displaced neighbours. It sought no saddle over 7 eV. r²SCAN screened the likely hops by single points, and refined the lowest routes by climbing-image elastic bands.", "on the potential": {"forms": 6, "elastic bands": 30}, "in r²SCAN": {"single points": 6, "relaxations": 1, "elastic bands": 2}}, "supercell": [[9.1376, -6.2992, 0.0], [9.1376, 6.2992, 0.0], [0.0, 0.0, 24.0]], "top layers of the clean face, in r²SCAN": {"Al": {"mean Bader charge": -0.43}, "Y": {"mean Bader charge": 1.43}}, "forms, with energies over each method's lowest": [{"form": 1, "energy, eV": {"r²SCAN": 0.0, "PBEsol": 0.0, "RPBE": 0.0}, "in r²SCAN": {"parts": [{"part": "Y adatom", "height over the top": 1.68, "straight beneath": "Al, 5.0 down", "neighbours": {"Al": "4 at 2.94"}, "Bader charge": 1.05, "moment": 0.32}], "structure": {"elements, in order": "Al24Y8Al24Y9", "positions": [[12.5642, -3.1496, 6.7379], [10.2798, -1.7808, 7.5282], [10.2798, -4.5184, 7.5282], [3.4266, 1.7808, 9.1087], [12.5642, -1.7808, 9.1087], [10.2798, -3.1496, 9.899], [7.9954, 3.1496, 6.7379], [14.8486, -1.7808, 7.5282], [5.711, 1.7808, 7.5282], [7.9954, 1.7808, 9.1087], [7.9954, 4.5184, 9.1087], [5.711, 3.1496, 9.899], [12.5642, 3.1496, 6.7379], [10.2798, 4.5184, 7.5282], [10.2798, 1.7808, 7.5282], [12.5642, 1.7808, 9.1087], [3.4266, -1.7808, 9.1087], [10.2798, 3.1496, 9.899], [7.9954, -3.1496, 6.7379], [5.711, -1.7808, 7.5282], [14.8486, 1.7808, 7.5282], [7.9954, -4.5184, 9.1087], [7.9954, -1.7808, 9.1087], [5.711, -3.1496, 9.899], [3.4266, 0.0, 6.5], [1.1422, 0.0, 10.1369], [7.9954, 0.0, 6.5], [5.711, 0.0, 10.1369], [12.5642, 0.0, 6.5], [10.2798, 0.0, 10.1369], [17.1331, 0.0, 6.5], [14.8486, 0.0, 10.1369], [3.4265, 0.0, 12.0942], [10.2649, -4.9173, 12.9305], [10.2833, -1.3788, 12.9469], [12.5642, -1.3576, 14.5849], [3.4266, 1.3577, 14.4829], [1.0493, -0.0007, 15.3674], [8.0111, -0.0003, 12.1846], [5.7259, 1.3819, 12.9304], [14.8452, -1.3789, 12.9469], [7.9638, 4.9028, 14.5769], [8.027, 1.3954, 14.5771], [5.804, -0.0006, 15.3675], [12.5643, -0.0006, 12.1845], [10.2834, 1.3779, 12.9472], [10.2647, 4.916, 12.9304], [3.4266, -1.3589, 14.4809], [12.5642, 1.357, 14.585], [10.2812, -0.0007, 15.384], [17.1173, -0.0003, 12.1847], [14.8451, 1.3779, 12.9473], [5.7261, -1.3831, 12.9304], [8.027, -1.3964, 14.5768], [7.9637, -4.9037, 14.5772], [14.8472, -0.0008, 15.3839], [12.5642, -3.1542, 11.9354], [10.325, -3.1838, 15.4469], [7.9954, 3.1491, 11.9175], [5.6658, 3.1154, 15.4468], [12.5643, 3.1532, 11.9349], [10.3256, 3.1833, 15.4477], [7.9954, -3.1501, 11.9176], [5.6652, -3.1159, 15.4476], [3.4266, -0.0045, 17.0958]]}}}], "hops, with energies likewise": [{"hop": 1, "from form": 1, "to form": 1, "moves": ["Y goes 4.57 Å"], "saddle, eV": {"r²SCAN": 1.93, "PBEsol": 1.97, "RPBE": 1.82}, "r²SCAN Vineyard prefactor from form 1, THz": 16.0}], "directions": {"along [001]": {"the hops in one period of r²SCAN's route, each in some orientation and sense": [1], "limiting hop": {"r²SCAN": 1, "PBEsol": 1, "RPBE": 1}, "migration barrier, eV": {"r²SCAN": 1.93, "PBEsol": 1.97, "RPBE": 1.82, "spread": "0.15 eV, or 8% of their mean size"}, "activation energy, with its formation, eV": {"r²SCAN": 3.64, "PBEsol": 3.38, "RPBE": 3.28, "spread": "0.36 eV, or 11% of their mean size"}, "rates": {"r²SCAN unstable mode, i THz": 1.8, "r²SCAN Vineyard prefactor from form 1, in the fixed cell, THz": 16.0, "modes too soft to be harmonic, which count as 0.7 THz, with a slightly unstable one negative": [0.4], "log10 of the passages over one such saddle each way, per second, over the number of defects in the lowest form": {"100 °C": {"r²SCAN": -12.8, "PBEsol": -13.5, "RPBE": -11.4, "spread": 2.1}, "300 °C": {"r²SCAN": -3.8, "PBEsol": -4.2, "RPBE": -2.8, "spread": 1.4}, "400 °C": {"r²SCAN": -1.2, "PBEsol": -1.6, "RPBE": -0.4, "spread": 1.2}}}, "log10 of the defect's own diffusion coefficient at 300 °C, in cm²/s": {"r²SCAN": -18.4, "PBEsol": -18.8, "RPBE": -17.5}, "log10 of δD, in cm³/s": {"100 °C": {"r²SCAN": -57.4, "PBEsol": -53.9, "RPBE": -52.5, "spread": 4.9}, "300 °C": {"r²SCAN": -40.2, "PBEsol": -38.0, "RPBE": -37.0, "spread": 3.2}, "400 °C": {"r²SCAN": -35.5, "PBEsol": -33.6, "RPBE": -32.8, "spread": 2.7}}, "limiting saddle, in r²SCAN": {"moving atoms": [{"element": "Y", "off the straight line": 0.64, "neighbours": {"Al": "1 at 2.72, 2 at 3.94, 2 at 4.21", "Y": "1 at 3.55, 1 at 4.06"}}], "structure": {"elements, in order": "Al24Y8Al24Y9", "positions": [[12.5642, -3.1496, 6.7379], [10.2798, -1.7808, 7.5282], [10.2798, -4.5184, 7.5282], [3.4266, 1.7808, 9.1087], [12.5642, -1.7808, 9.1087], [10.2798, -3.1496, 9.899], [7.9954, 3.1496, 6.7379], [14.8486, -1.7808, 7.5282], [5.711, 1.7808, 7.5282], [7.9954, 1.7808, 9.1087], [7.9954, 4.5184, 9.1087], [5.711, 3.1496, 9.899], [12.5642, 3.1496, 6.7379], [10.2798, 4.5184, 7.5282], [10.2798, 1.7808, 7.5282], [12.5642, 1.7808, 9.1087], [3.4266, -1.7808, 9.1087], [10.2798, 3.1496, 9.899], [7.9954, -3.1496, 6.7379], [5.711, -1.7808, 7.5282], [14.8486, 1.7808, 7.5282], [7.9954, -4.5184, 9.1087], [7.9954, -1.7808, 9.1087], [5.711, -3.1496, 9.899], [3.4266, 0.0, 6.5], [1.1422, 0.0, 10.1369], [7.9954, 0.0, 6.5], [5.711, 0.0, 10.1369], [12.5642, 0.0, 6.5], [10.2798, 0.0, 10.1369], [17.1331, 0.0, 6.5], [14.8486, 0.0, 10.1369], [3.4353, 0.0086, 12.1946], [10.2754, -4.9256, 12.9598], [10.273, -1.3656, 12.966], [12.5681, -1.3808, 14.6047], [3.3908, 1.389, 14.581], [1.123, 0.0047, 15.3855], [7.9869, 0.0087, 12.1946], [5.7111, 1.479, 12.8041], [14.8487, -1.3996, 12.9491], [7.9917, 4.9184, 14.6047], [8.0314, 1.389, 14.581], [5.7111, 0.054, 14.9528], [12.5689, -0.0046, 12.2051], [10.2844, 1.3736, 12.9598], [10.2868, 4.9336, 12.966], [3.4194, -1.3473, 14.6104], [12.5765, 1.3591, 14.6007], [10.2992, 0.0048, 15.3856], [17.1285, -0.0046, 12.2051], [14.8487, 1.3793, 12.9523], [5.7111, -1.4413, 12.82], [8.0028, -1.3473, 14.6104], [7.9833, -4.9402, 14.6007], [14.8487, -0.0183, 15.3732], [12.5274, -3.1335, 11.9182], [10.2557, -3.1443, 15.4539], [8.0323, 3.1657, 11.9182], [5.7111, 3.1043, 15.4702], [12.5434, 3.143, 11.931], [10.3041, 3.155, 15.4539], [8.0164, -3.1562, 11.931], [5.7111, -3.1167, 15.4673], [5.7111, -0.3202, 17.6488]]}}}, "across [001]": "The search found no route that advances without end."}, "for reference, copper's adatom on (111), calculated alike": {"migration barrier, eV": {"r²SCAN": 0.05, "PBEsol": 0.05, "RPBE": 0.05}, "activation energy, with its formation, eV": {"r²SCAN": 0.94, "PBEsol": 0.99, "RPBE": 0.75}}, "doubts": ["Some of these results are doubtful; see the notes after them."], "notes_on_the_results": {"doubts": ["The search found other magnetic states, lower by up to 0.04 eV in r²SCAN. Their energies are used, but their structures weren't relaxed again. r²SCAN tends to overstate metals' magnetism."]}, "run_times": ["r²SCAN relaxation of the crystal, and its stresses in each functional, in the DFT code (8 atoms): 59 s on 16 vCPUs (AMD EPYC).", "r²SCAN relaxation of the clean face in the DFT code (16 atoms): 8 s on 16 vCPUs (AMD EPYC).", "r²SCAN relaxation, 2 runs (64 to 65 atoms): 28 to 33 s each on 16 vCPUs (Intel Xeon).", "r²SCAN single point, with a search for lower electronic states, in the DFT code, 3 runs (64 to 65 atoms): 127 to 704 s each on 16 vCPUs (AMD EPYC, Intel Xeon).", "PBEsol single point, with a search for lower electronic states, in the DFT code, 3 runs (64 to 65 atoms): 158 to 238 s each on 16 vCPUs (Intel Xeon).", "RPBE single point, with a search for lower electronic states, in the DFT code, 3 runs (64 to 65 atoms): 131 to 162 s each on 16 vCPUs (AMD EPYC, Intel Xeon).", "r²SCAN vibrations in the DFT code, 2 runs (64 to 65 atoms): 300 to 646 s each on 16 vCPUs (AMD EPYC, Intel Xeon).", "search for forms and paths on a learned potential (65 atoms): 561 s on 16 vCPUs (AMD EPYC).", "r²SCAN single points on proposed structures in the DFT code (65 atoms): 111 s on 16 vCPUs (Intel Xeon).", "r²SCAN climbing-image elastic band in the DFT code, 2 runs (65 atoms): 376 to 421 s each on 16 vCPUs (Intel Xeon).", "r²SCAN vibrations, for some of the atoms, in the DFT code (65 atoms): 1,936 s on 16 vCPUs (Intel Xeon).", "r²SCAN vibrations, for some of the atoms, in the DFT code (65 atoms): 43 s on one H100."]}